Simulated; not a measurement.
{"formula": "C17H15NO5", "space_group": "P-1", "property": "orbital make-up of the electronic states", "method": {"name": "r²SCAN+rVV10, with Löwdin's projections of the states", "program": "our DFT code", "known_error": "In our tests on 61 crystals, our DFT code and VASP agreed within 0.05 eV on a centre and 1 point on a share nine times in ten, but another choice of orbitals often changes a share by 10 to 60% of itself, and typically moves a centre by 0.1 eV, or by 0.3 for an early metal's d and 0.7 for a metal's p."}, "notes": ["Our DFT code projects the states on free atoms' orbitals, made orthogonal by Löwdin's method, and our own script averages over energy, so counts and shares are approximate.", "A shell's centre is the mean energy of the middle 80% of its filled states, over all its element's atoms, and its marks are the means around their 10% and 90% points. Its count includes its share of the bonds, so a formally empty shell has one too.", "What a shell has below the lowest energy that is counted, as in the 2s bands of N, O and F, is left out, so its count can be short.", "Energies are from the valence-band top, and states are counted down to −12 eV. A shell may have gaps between its marks, so its centre is a mean and needn't be a level. Weight in a distant band can pull a mark far out, and the centre too.", "The shares of the highest filled and the lowest empty state are means over any states that are degenerate with them. Those within 0.3 eV can differ, since a flatter band nearby can outweigh that state.", "The rest of the states lies in shells that aren't named, such as most elements' outer s, or in no orbital, as between the atoms."], "caution": "The crystal's structure or ground state is in some doubt; see the notes after the results.", "values": {"filled_shells": {"C 2p": {"electrons_per_atom": 2.7, "centre_eV": -5.3, "lower_mark_eV": -9.3, "upper_mark_eV": -1.6}, "H 1s": {"electrons_per_atom": 0.7, "centre_eV": -5.91, "lower_mark_eV": -9.3, "upper_mark_eV": -3.4}, "O 2p": {"electrons_per_atom": 4.3, "centre_eV": -4.36, "lower_mark_eV": -8.7, "upper_mark_eV": -1.3}, "N 2p": {"electrons_per_atom": 1.8, "centre_eV": -8.66, "lower_mark_eV": -9.3, "upper_mark_eV": -7.1}}, "shares_within_0.3_eV_of_the_valence_band_top_percent": {"C 2p": 60, "O 2p": 35, "H 1s": 4, "the rest": 1}, "shares_within_0.3_eV_of_the_conduction_band_bottom_percent": {"O 2p": 39, "C 2p": 35, "N 2p": 23, "the rest": 3}, "shares_of_the_highest_filled_state_percent": {"C 2p": 62, "O 2p": 34, "H 1s": 4, "the rest": 1}, "shares_of_the_lowest_empty_state_percent": {"O 2p": 40, "C 2p": 31, "N 2p": 25, "H 1s": 1, "the rest": 3}}, "structure": {"cell": {"a": 7.196, "b": 7.777, "c": 13.086, "alpha": 84.88, "beta": 77.4, "gamma": 77.84}, "sites": [["C", "2i", 0.0499, 0.1956, 0.146], ["C", "2i", 0.0543, 0.2591, 0.2412], ["C", "2i", 0.1026, 0.0167, 0.1294], ["C", "2i", 0.113, 0.1446, 0.3225], ["C", "2i", 0.1167, 0.2169, 0.4207], ["C", "2i", 0.1594, 0.9045, 0.2106], ["C", "2i", 0.1664, 0.964, 0.306], ["C", "2i", 0.211, 0.1282, 0.4934], ["C", "2i", 0.206, 0.2075, 0.5921], ["C", "2i", 0.2941, 0.1013, 0.6767], ["C", "2i", 0.3016, 0.1981, 0.7607], ["C", "2i", 0.3107, 0.3902, 0.9293], ["C", "2i", 0.361, 0.917, 0.6821], ["C", "2i", 0.3712, 0.118, 0.847], ["C", "2i", 0.4095, 0.6356, 0.6109], ["C", "2i", 0.4318, 0.8372, 0.77], ["C", "2i", 0.4352, 0.9355, 0.8521], ["H", "2i", 0.0052, 0.2856, 0.0838], ["H", "2i", 0.0149, 0.3993, 0.2538], ["H", "2i", 0.0396, 0.3519, 0.4338], ["H", "2i", 0.103, 0.9634, 0.0559], ["H", "2i", 0.1573, 0.4165, 0.9241], ["H", "2i", 0.2094, 0.8694, 0.3664], ["H", "2i", 0.2486, 0.3384, 0.7545], ["H", "2i", 0.2933, -0.0037, 0.4811], ["H", "2i", 0.3245, 0.4342, 1.0034], ["H", "2i", 0.3329, 0.5819, 0.6841], ["H", "2i", 0.3916, 0.4599, 0.864], ["H", "2i", 0.3671, 0.5867, 0.5459], ["H", "2i", 0.4338, 0.403, 0.394], ["H", "2i", 0.4892, 0.6971, 0.7732], ["H", "2i", 0.4914, 0.8742, 0.9198], ["O", "2i", 0.129, 0.3634, 0.6065], ["O", "2i", 0.1706, 0.6607, 0.1192], ["O", "2i", 0.2978, 0.6208, 0.2571], ["O", "2i", 0.3511, 0.8219, 0.6026], ["O", "2i", 0.3881, 0.2063, 0.9289], ["N", "2i", 0.2129, 0.7158, 0.1947]], "relaxed_in": "r²SCAN+rVV10", "starting_structure": "a measured one from the Crystallography Open Database"}, "ground_state": {"method": "r²SCAN+rVV10", "program": "our DFT code", "energy_above_hull_meV_per_atom": 330, "magnetic_order": "none"}, "notes_on_the_results": {"notes": ["The remaining notes are on the crystal's structure and ground state.", "Its volume ends 8% smaller than in the measured structure from which it began. The calculation leaves out thermal and zero-point expansion.", "In our tests on crystals of molecules, so narrow a gap in r²SCAN+rVV10 was typically 25 to 40% narrower than HSE06's, which may itself be too narrow."]}, "run_times": {"this_property": ["Our DFT code, r²SCAN+rVV10 single point with density of states (76 atoms, 48 k-points, 320-point k-mesh for the density of states): 6.7 min on 16 vCPUs (Intel Xeon)."]}}